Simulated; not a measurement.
{"formula": "Ti2VIr", "space_group": "Ama2", "property": "surface energy and work function", "of": {"face": "(1 0 0)", "termination": "half a plane of Ti, with TiVIr at 1.24 Å beneath it as cut"}, "method": {"name": "r²SCAN on a slab", "program": "dft", "known_error": "In our r²SCAN tests on four faces of Fe and Ni, work functions were 0.25 to 1.0 eV too low, and Fe's mean surface energy matched measurement; other magnets' are untested."}, "notes": ["The slab was started in the crystal's magnetic order, and no other was tried at the face.", "The surface stress is rough: in our test on one face of a metal, it went from 0.8 to 1.9 N/m with the mesh and the thickness.", "The moments are sizes, for each element's outermost atoms, however deep those lie. Each is within a sphere whose radius is about 0.4 of its atom's shortest bond, so a change in that bond at the face changes the value by that alone.", "The cut leaves half of one plane on each side, and a face that ends in a whole plane can have very different values.", "The cut breaks 16.7 Ti–Ir (2.73 to 2.78 Å), 16.7 Ti–Ti (2.49 to 3.02 Å), 16.7 Ti–V (3.00 to 3.02 Å), 8.4 V–Ir (2.77 Å) and 4.2 V–V (3.03 Å) bonds per nm², for the two new faces together.", "The slab is bare and stoichiometric. A learned potential (PET-OMat) chose its cut and starting positions, from which r²SCAN relaxed it. A reconstruction may have been missed, and no other thickness was tried.", "The values leave out spin–orbit coupling.", "The remaining notes are on the crystal's structure and ground state.", "r²SCAN can give a metal moments that are too large, or that the real one lacks, and can choose the wrong order."], "values": {"surface_energy_J_per_m2": 2.4, "work_function_eV": 3.79, "tensile_surface_stress_averaged_over_directions_N_per_m": 1.8, "outer_atoms_move_out_from_slab_middle_A": {"Ti": 0.03}, "moment_within_spheres_of_topmost_atoms_μB": {"V": {"least": 0.98, "greatest": 1.55}}, "their_moment_within_spheres_in_the_crystal_μB": {"V": 0.71}}, "structure": {"cell": {"a": 4.972, "b": 6.928, "c": 6.914}, "sites": [["Ti", "4a", 0, 0, 0], ["Ti", "4b", 0.25, 0.1242, 0.3754], ["V", "4b", 0.25, 0.3746, 0.124], ["Ir", "4b", 0.25, 0.2473, 0.7499]], "relaxed_in": "r²SCAN", "starting_structure": "a calculated one from the Open Quantum Materials Database", "slab": {"atoms": 96, "thickness_A": 14.9, "surface_cell": {"a": 6.91, "b": 13.86, "gamma": 90.0}}}, "ground_state": {"method": "r²SCAN", "program": "dft", "energy_above_hull_meV_per_atom": 77, "magnetic_order": "antiferromagnetic"}, "notes_on_the_results": {"notes": ["Another cut of this face gives 2.38 J/m², as the mean of its two sides.", "The remaining notes are on the crystal's structure and ground state.", "The crystal lies 77 meV per atom above another structure of this formula, one from the Materials Project in space group Fm-3m."]}, "run_times": {"this_property": ["The learned potential PET-OMat, first guess at the structure, which DFT may not use (16 atoms): 9 s on 4 vCPUs (AMD EPYC).", "The learned potential PET-OMat, screening and relaxations of candidate slabs, 3 runs (at most 96 atoms): from 71 s (1 face) to 2.2 min (15 faces) on 16 vCPUs, summing to 4.6 min.", "r²SCAN relaxation in a fixed cell, 5 runs (48 atoms, spin-polarised, cell with vacuum): from 2.8 min (32 k-points, 7 steps) to 11 min (32 k-points, 6 steps) on 16 vCPUs, summing to 40 min.", "r²SCAN relaxation in a fixed cell (96 atoms, 18 k-points, spin-polarised, cell with vacuum, 6 steps): 22 min on 32 vCPUs (Intel Xeon).", "r²SCAN single point, 10 runs (spin-polarised): from 54 s (16 atoms, 924 k-points) to 15 min (96 atoms, 32 k-points, cell with vacuum) on 16 vCPUs, summing to 57 min.", "Together these used 39 vCPU-hours.", "These runs were for 6 cuts of its faces together."]}}